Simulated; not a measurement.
{"formula": "La2AuZn4Al3", "space_group": "P-4m2", "property": "relaxed structure and formation energy", "method": {"name": "r²SCAN", "program": "dft", "known_error": "On alloys and other crystals with few anions or none in our tests, it missed measured formation enthalpies by 0.05 eV per atom and volumes by 1.5% on average. Its competing phases and elements may have used any of our builds. Put on one zero, their energies agreed within 0.13 meV per atom in nine of ten, but about one magnetic run in fifty ended in another state."}, "notes": ["A learned potential took the relaxation's first steps, and DFT finished it. No distortion of lower symmetry was looked for, except any that an order of spins or orbitals brings, so the crystal may be unstable against one.", "The values with spin–orbit coupling rest on a further run, with no atom moved. All the others leave it out.", "The hull is built from a list of measured and predicted phases of these elements, in the same method. Most of those were relaxed by a learned potential and then loosely by DFT, which in a few left the potential's cell as it was.", "In our tests the cohesive energies of 22 transition metals missed by 0.4 eV per atom on average, and a compound carries its elements' errors in proportion.", "The states at the Fermi level are averaged over about 0.1 eV.", "A label such as Zn1 counts that element's sites, in the structure's order.", "The formation energy is relative to double hcp La, fcc Au, hcp Zn and fcc Al.", "Our list of phases has no other structure of this formula, so none was compared."], "structure": {"cell": {"a": 4.342, "c": 10.658}, "sites": [["La", "2g", 0, 0.5, 0.2536], ["Au", "1a", 0, 0, 0], ["Zn", "1c", 0.5, 0.5, 0.5], ["Zn", "1d", 0, 0, 0.5], ["Zn", "2g", 0, 0.5, 0.8643], ["Al", "1b", 0.5, 0.5, 0], ["Al", "2g", 0, 0.5, 0.6292]], "relaxed_in": "r²SCAN", "before_relaxation": {"source": "a calculated one from the Alexandria database", "space_group": "P-4m2", "cell": {"a": 4.352, "c": 10.789}, "sites": [["La", "2g", 0, 0.5, 0.2538], ["Au", "1a", 0, 0, 0], ["Zn", "1c", 0.5, 0.5, 0.5], ["Zn", "1d", 0, 0, 0.5], ["Zn", "2g", 0, 0.5, 0.8624], ["Al", "1b", 0.5, 0.5, 0], ["Al", "2g", 0, 0.5, 0.6297]]}}, "values": {"formation_energy_eV_per_atom": -0.496, "energy_above_hull_meV_per_atom": 63, "cohesive_energy_eV_per_atom": 3.29, "band_gap_eV": 0.0, "states_at_fermi_level_per_eV_per_atom": 0.37, "unenhanced_sommerfeld_coefficient_mJ_per_K2_per_mol_of_atoms": 0.87, "density_g_per_cm3": 6.75, "volume_Å3_per_atom": 20.09, "magnetic_order": "none", "formation_energy_with_spin_orbit_eV_per_atom": -0.503, "band_gap_with_spin_orbit_eV": 0.0, "states_at_fermi_level_with_spin_orbit_per_eV_per_atom": 0.37, "dimensions_of_bonding": 3, "is_polar": false, "nearest_neighbours_Å": {"Zn–Al": 2.51, "Au–Zn": 2.61, "La–Al": 3.31}, "neighbours": {"La": "6 Al (4 at 3.31 and 2 at 3.47 Å), 8 Zn (4 at 3.32 and 4 at 3.41 Å) and 2 Au at 3.47 Å", "Au": "4 Zn at 2.61 Å, 4 Al at 3.07 Å and 4 La at 3.47 Å [distorted cuboctahedron]", "Zn1 and Zn2": "4 Al at 2.57 Å, 4 Zn at 3.07 Å and 4 La at 3.41 Å [distorted cuboctahedron]", "Zn3": "3 Al (1 at 2.51 and 2 at 2.61 Å), 2 Au at 2.61 Å and 4 La at 3.32 Å", "Al1": "4 Zn at 2.61 Å, 4 Au at 3.07 Å and 4 La at 3.47 Å [distorted cuboctahedron]", "Al2": "5 Zn (1 at 2.51 and 4 at 2.57 Å) and 4 La at 3.31 Å"}, "lowest_mixture_of_other_formulas": [{"formula": "LaZn2Al2", "space_group": "I4/mmm", "share_of_atoms": 0.417, "formation_energy_eV_per_atom": -0.507, "structure_is_from": "the Materials Project"}, {"formula": "La2Au3ZnAl4", "space_group": "P-4m2", "share_of_atoms": 0.333, "formation_energy_eV_per_atom": -0.766, "structure_is_from": "Alexandria"}, {"formula": "LaZn4", "space_group": "Cmcm", "share_of_atoms": 0.25, "formation_energy_eV_per_atom": -0.372, "structure_is_from": "the Materials Project"}], "energy_above_that_mixture_meV_per_atom": 63}, "notes_on_the_results": {"notes": ["No lower state came from starting with parallel or opposed spins."]}, "run_times": {"relaxation_and_ground_state": ["The learned potential PET-MAD, first guess at the structure, which DFT may not use (10 atoms): 12 s on 4 vCPUs (AMD EPYC).", "r²SCAN single point, 8 runs (10 atoms): from 11 s (196 k-points, light settings) to 29 s (192 k-points, spin-polarised, light settings) on 4 vCPUs (AMD EPYC), summing to 2.4 min.", "r²SCAN single point, 4 runs (20 atoms, spin-polarised, light settings): from 17 s to 25 s (both of those: 96 k-points) on 16 vCPUs (AMD EPYC), summing to 76 s.", "r²SCAN relaxation (10 atoms, 196 k-points, 6 steps): 34 s on 4 vCPUs (AMD EPYC).", "r²SCAN relaxation (10 atoms, 432 k-points, 4 steps): 12 s on 16 vCPUs (AMD EPYC).", "r²SCAN single point with band energies (10 atoms, 256 k-points, bands at 121 k-points): 13 s on 16 vCPUs (AMD EPYC).", "r²SCAN single point with density of states (10 atoms, 147 k-points, 1,176-point k-mesh for the density of states): 9 s on 16 vCPUs (AMD EPYC).", "r²SCAN+SOC single point with density of states (10 atoms, 147 k-points, 1,176-point k-mesh for the density of states): 30 s on 16 vCPUs (AMD EPYC).", "Together these used 50 vCPU-minutes."]}}